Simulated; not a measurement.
{"formula": "AlTaO4", "space_group": "Pbcn", "property": "quasiparticle band gap", "method": {"name": "G₀W₀ from r²SCAN, without phonons or spin–orbit coupling, but for the values that name the coupling", "program": "dft", "known_error": "In our tests on 47 oxides of early transition metals, G₀W₀ from r²SCAN was nearly always too wide: by 0.3 eV on average against ten band gaps, and by 1.2 against 37 edges of absorption. With Ti, V or Cr that is probably partly because our basis is incomplete."}, "notes": ["For the gap with spin–orbit coupling, each band edge is moved as the coupling moves it in r²SCAN.", "Excitons absorb light below this gap: by some tens of meV in a covalent semiconductor, by up to several tenths of an eV in an oxide, and by 1 to 4 eV where molecular ions or separate groups, such as NO₂⁻ or VO₄³⁻, hold them.", "The DFT code gives the quasiparticle levels, and our own scripts extrapolate them in plane waves and k-points and interpolate them onto a denser mesh of k-points.", "Coordinates of k are in the reciprocal axes of the conventional cell."], "structure": {"cell": {"a": 4.473, "b": 11.286, "c": 4.759}, "sites": [["Al", "4c", 0, 0.0651, 0.25], ["Ta", "4c", 0, 0.3319, 0.25], ["O", "8d", 0.2261, 0.1873, 0.081], ["O", "8d", 0.2329, 0.0573, 0.5771]], "relaxed_in": "r²SCAN", "starting_structure": "a measured one from the Crystallography Open Database"}, "values": {"band_gap_eV": 5.5, "gap_type": "indirect", "valence_top_at": "near k = (0.39, 0, 0)", "conduction_bottom_at": "near k = (0, 0, 0.43)", "least_direct_gap_eV": 5.64, "least_direct_gap_at": "Γ", "numerical_error_eV": 0.08, "quasiparticle_weight_at_valence_top": 0.77, "quasiparticle_weight_at_conduction_bottom": 0.81, "gap_between_the_same_states_in_r²SCAN_eV": 3.9, "gap_between_the_same_states_with_bare_exchange_eV": 14.3, "band_gap_with_spin_orbit_eV": 5.48, "least_direct_gap_with_spin_orbit_eV": 5.61}, "ground_state": {"method": "r²SCAN", "program": "dft", "energy_above_hull_meV_per_atom": 0, "band_gap_eV": 3.9, "band_gap_with_spin_orbit_eV": 3.88, "magnetic_order": "none"}, "notes_on_the_results": {"notes": ["On 32 k-points, with the screening and the empty bands cut off at 100 eV, G₀W₀'s gap is an unconverged 5.19 eV. Extrapolating the mesh, from 16 and 32 points, changes that by 0.00 eV. Extrapolating the basis, by runs with harder PAW files and cutoffs of up to 260 eV on a coarser mesh, and by a remainder that is fitted to higher cutoffs in small cells, changes it by +0.31 eV. An edge lies between the mesh's points, where the correction is interpolated. The numerical error is about ±0.08 eV, mostly from the basis."]}, "run_times": {"this_property": ["G₀W₀@r²SCAN quasiparticle energies with their ground state, 4 runs (24 atoms): from 13 s (4 k-points, 626 bands, 100 eV screening cutoff) to 2.6 min (4 k-points, 1,280 bands, 165 eV screening cutoff) on 4 vCPUs, summing to 4.0 min.", "G₀W₀@r²SCAN quasiparticle energies with their ground state, 2 runs (24 atoms): 32 s (32 k-points, 626 bands, 100 eV screening cutoff) and 90 s (4 k-points, 2,411 bands, 260 eV screening cutoff) on 16 vCPUs.", "r²SCAN single point with band energies, 2 runs (24 atoms, 40 k-points): 6 s (bands at 3 k-points) and 7 s (bands at 10 k-points) on 4 vCPUs.", "r²SCAN+SOC single point with band energies (24 atoms, 40 k-points, with a search for the band edges over many further k-points): 17 s on 16 vCPUs (Intel Xeon).", "Together these used 54 vCPU-minutes."]}}